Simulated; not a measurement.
{"formula": "SnSb3(PO4)4", "space_group": "Pm", "property": "effective masses", "method": {"name": "r²SCAN without spin–orbit coupling or phonons, as the bare bands' conductivity masses, averaged over each edge's carriers at 300 K", "program": "The DFT code and BoltzTraP2 26.3.1"}, "notes": ["A carrier's mass is the harmonic mean over directions.", "The distance to the next band is the least at one k-point, among the states within 0.1 eV of the edge.", "The moments are held in their order, which a real crystal may have lost at 300 K. Another order, even of nearly the same energy, can halve or double a heavy mass.", "Values are capped at 50 mₑ. A heavier mass is only rough, and the interpolation's noise can make it far too light.", "The remaining notes are on the crystal's structure and ground state.", "r²SCAN can choose the wrong magnetic order, or give one to a crystal that really has none."], "caution": "Some of these results are doubtful; see the notes after them.", "values": {"electron_mass_mₑ": 6.7, "electron_masses_by_direction_mₑ": {"along b": 3.3, "along a": 7.2, "normal to the ab plane": "over 50"}, "electron_density_of_states_mass_mₑ": 10, "effective_density_of_conduction_states_at_300_K_per_cm3": 8e+20, "distance_to_the_next_conduction_band_of_its_spin_eV": 2.75, "hole_mass_mₑ": 6.0, "hole_masses_by_direction_mₑ": {"along b": 2.2, "at 17° from a": 37, "at 17° from the normal to the ab plane": "over 50"}, "hole_density_of_states_mass_mₑ": 10, "effective_density_of_valence_states_at_300_K_per_cm3": 8.4e+20, "distance_to_the_next_valence_band_of_its_spin_eV": 0.27}, "structure": {"cell": {"a": 5.173, "b": 6.716, "c": 9.555, "beta": 89.17}, "sites": [["Sn", "1a", 0.1983, 0, -0.0249], ["Sb", "1a", 0.0121, 0, 0.4665], ["Sb", "1b", 0.6971, 0.5, 0.1516], ["Sb", "1b", 0.4996, 0.5, 0.6473], ["P", "1a", 0.6606, 0, 0.1959], ["P", "1a", 0.5392, 0, 0.6928], ["P", "1b", 0.1428, 0.5, 0.9178], ["P", "1b", 0.0432, 0.5, 0.4196], ["O", "1a", 0.3693, 0, 0.1644], ["O", "1a", 0.5357, 0, 0.8537], ["O", "1a", 0.6727, 0, 0.3572], ["O", "1a", 0.8318, 0, 0.6525], ["O", "1b", 0.334, 0.5, 0.4583], ["O", "1b", 0.8511, 0.5, 0.9588], ["O", "1b", 1.0407, 0.5, 0.2571], ["O", "1b", 1.1512, 0.5, 0.7562], ["O", "2c", 0.2791, 0.3168, 0.9772], ["O", "2c", 0.4005, 0.1827, 0.6339], ["O", "2c", 0.801, 0.182, 0.1331], ["O", "2c", 0.9034, 0.317, 0.4778]], "relaxed_in": "r²SCAN", "starting_structure": "a calculated one from the Alexandria database"}, "ground_state": {"method": "r²SCAN", "program": "dft", "energy_above_hull_meV_per_atom": 55, "magnetic_order": "antiferromagnetic"}, "notes_on_the_results": {"notes": ["Electrons: 3.34 mₑ along b, 7.20 along a and 150 normal to the ab plane, with a harmonic mean of 6.75. Their density-of-states mass, with all bands and valleys, is 10.0 mₑ. At the edge's own wavevector, the next band of its spin lies 2.80 eV higher. Among the states within 0.1 eV of the edge, that vertical distance falls to about 2.75 eV.", "Holes: 2.17 mₑ along b, 37.2 at 17° from a and 85 at 17° from the normal to the ab plane, with a harmonic mean of 6.01. Their density-of-states mass, with all bands and valleys, is 10.4 mₑ. At the edge's own wavevector, the next band of its spin lies 0.68 eV lower. Among the states within 0.1 eV of the edge, that vertical distance falls to about 0.27 eV.", "The magnetic cell is twice as large as the crystal's primitive cell. That folds the bands, so the next band can be the same one, brought from another wavevector.", "The remaining notes are on the crystal's structure and ground state.", "The crystal's relaxation moved far from the starting structure.", "Each spin is spread over several atoms or lies between them. The spin density's absolute value adds up to 0.97 μB per formula unit, and the moments within atomic spheres, without their signs, to 0.36. The state that counts as parallel spins has a net moment of 1.00 μB per formula unit.", "Where a spin is spread over several atoms, as here, the gap in r²SCAN was typically about half of HSE06's in our tests."], "on_the_method": {"known_error": "We have no test on magnets or on bands as narrow as its electrons' and holes', whose masses depend strongly on the functional, and whose real carriers often hop as small polarons."}}, "run_times": {"this_property": ["r²SCAN single point with band energies, 5 runs (48 atoms, 60 k-points, spin-polarised): from 2.1 min (bands at 30 k-points) to 11 min (bands at 202 k-points) on 16 vCPUs (Intel Xeon), summing to 35 min.", "r²SCAN single point with band energies (48 atoms, 60 k-points, bands at 2 k-points, spin-polarised): 7.6 min on 4 vCPUs (Intel Xeon).", "BoltzTraP2, band interpolation and Boltzmann transport (48 atoms, 8 bands, 332 irreducible k-points): 6 s on 4 vCPUs (AMD EPYC).", "Together these used 9.9 vCPU-hours."]}}